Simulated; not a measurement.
{"formula": "C9H12N8", "space_group": "P-1", "property": "orbital make-up of the electronic states", "method": {"name": "r²SCAN+rVV10, with Löwdin's projections of the states", "program": "our DFT code", "known_error": "In our tests on 61 crystals, our DFT code and VASP agreed within 0.05 eV on a centre and 1 point on a share nine times in ten, but another choice of orbitals often changes a share by 10 to 60% of itself, and typically moves a centre by 0.1 eV, or by 0.3 for an early metal's d and 0.7 for a metal's p."}, "notes": ["Our DFT code projects the states on free atoms' orbitals, made orthogonal by Löwdin's method, and our own script averages over energy, so counts and shares are approximate.", "A shell's centre is the mean energy of the middle 80% of its filled states, over all its element's atoms, and its marks are the means around their 10% and 90% points. Its count includes its share of the bonds, so a formally empty shell has one too.", "What a shell has below the lowest energy that is counted, as in the 2s bands of N, O and F, is left out, so its count can be short.", "Energies are from the valence-band top, and states are counted down to −12 eV. A shell may have gaps between its marks, so its centre is a mean and needn't be a level. Weight in a distant band can pull a mark far out, and the centre too.", "The shares of the highest filled and the lowest empty state are means over any states that are degenerate with them. Those within 0.3 eV can differ, since a flatter band nearby can outweigh that state.", "The rest of the states lies in shells that aren't named, such as most elements' outer s, or in no orbital, as between the atoms.", "The remaining notes are on the crystal's structure and ground state.", "In a crystal of molecules, the gap in r²SCAN+rVV10 was typically 35 to 45% narrower than by G₀W₀ in our tests."], "structure": {"cell": {"a": 6.766, "b": 7.244, "c": 11.964, "alpha": 85.8, "beta": 78.97, "gamma": 64.12}, "sites": [["C", "2i", 0.0282, 0.1199, 0.2456], ["C", "2i", 0.0773, 0.6528, 0.7539], ["C", "2i", 0.112, 1.0011, 0.3352], ["C", "2i", 0.1421, 0.8136, 0.1405], ["C", "2i", 0.2146, 0.7871, 0.3217], ["C", "2i", 0.2302, 0.5437, 0.0248], ["C", "2i", 0.2986, 0.1758, 0.6139], ["C", "2i", 0.31, 0.6539, 0.4164], ["C", "2i", 0.424, 0.9779, 0.7685], ["H", "2i", 0.0175, 0.8942, 0.9199], ["H", "2i", -0.0178, 0.5958, 0.8196], ["H", "2i", 0.0849, 0.5932, 0.6715], ["H", "2i", 0.1075, 0.0724, 0.4126], ["H", "2i", 0.2114, 0.5694, 0.4498], ["H", "2i", 0.2454, 0.592, 0.7736], ["H", "2i", 0.3115, 0.7442, 0.4848], ["H", "2i", 0.3519, 0.1243, 0.9182], ["H", "2i", 0.4002, 0.3342, 0.2439], ["H", "2i", 0.4234, 0.2071, 0.3722], ["H", "2i", 0.4801, 0.5413, 0.3854], ["H", "2i", 0.5053, 0.8558, 0.9224], ["N", "2i", 0.0466, 0.0221, 0.1494], ["N", "2i", 0.1407, 0.7404, 0.0411], ["N", "2i", 0.2292, 0.6946, 0.2258], ["N", "2i", 0.258, 0.2186, 0.5217], ["N", "2i", 0.3039, 0.3699, 0.0005], ["N", "2i", 0.3262, 0.1581, 0.7185], ["N", "2i", 0.4179, 0.984, 0.88], ["N", "2i", 0.4817, 0.2041, 0.2863]], "relaxed_in": "r²SCAN+rVV10", "starting_structure": "a measured one from the Crystallography Open Database"}, "values": {"filled_shells": {"C 2p": {"electrons_per_atom": 2.4, "centre_eV": -5.01, "lower_mark_eV": -8.7, "upper_mark_eV": -2.1}, "H 1s": {"electrons_per_atom": 0.6, "centre_eV": -5.98, "lower_mark_eV": -9.8, "upper_mark_eV": -3.4}, "N 2p": {"electrons_per_atom": 3.8, "centre_eV": -4.06, "lower_mark_eV": -9.3, "upper_mark_eV": -0.5}}, "shares_within_0.3_eV_of_the_valence_band_top_percent": {"N 2p": 87, "C 2p": 11, "the rest": 2}, "shares_within_0.3_eV_of_the_conduction_band_bottom_percent": {"C 2p": 61, "N 2p": 26, "H 1s": 9, "the rest": 4}, "shares_of_the_highest_filled_state_percent": {"N 2p": 84, "C 2p": 14, "H 1s": 1, "the rest": 2}, "shares_of_the_lowest_empty_state_percent": {"C 2p": 61, "N 2p": 26, "H 1s": 9, "the rest": 4}}, "ground_state": {"method": "r²SCAN+rVV10", "program": "our DFT code", "energy_above_hull_meV_per_atom": 140, "magnetic_order": "none"}, "notes_on_the_results": {"notes": ["The remaining notes are on the crystal's structure and ground state.", "Its volume ends 8% smaller than in the measured structure from which it began. The calculation leaves out thermal and zero-point expansion."]}, "run_times": {"this_property": ["Our DFT code, r²SCAN+rVV10 single point with density of states (58 atoms, 60 k-points, 450-point k-mesh for the density of states): 3.4 min on 16 vCPUs (Intel Xeon)."]}}